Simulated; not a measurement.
{"formula": "Sr2PbTiO6", "space_group": "P2_1/c", "property": "orbital make-up of the electronic states", "method": {"name": "r²SCAN, with Löwdin's projections of the states", "program": "our DFT code", "known_error": "In our tests on 61 crystals, our DFT code and VASP agreed within 0.05 eV on a centre and 1 point on a share nine times in ten, but another choice of orbitals often changes a share by 10 to 60% of itself, and typically moves a centre by 0.1 eV, or by 0.3 for an early metal's d and 0.7 for a metal's p."}, "notes": ["Our DFT code projects the states on free atoms' orbitals, made orthogonal by Löwdin's method, and our own script averages over energy, so counts and shares are approximate.", "A shell's centre is the mean energy of the middle 80% of its filled states, over all its element's atoms, and its marks are the means around their 10% and 90% points. Its count includes its share of the bonds, so a formally empty shell has one too.", "What a shell has below the lowest energy that is counted, as in the 2s bands of N, O and F, is left out, so its count can be short.", "Energies are from the valence-band top, and states are counted down to −12 eV, or −17 for Pb 6s. A shell may have gaps between its marks, so its centre is a mean and needn't be a level. Weight in a distant band can pull a mark far out, and the centre too.", "The shares of the highest filled and the lowest empty state are means over any states that are degenerate with them. Those within 0.3 eV can differ, since a flatter band nearby can outweigh that state.", "The rest of the states lies in shells that aren't named, such as most elements' outer s, or in no orbital, as between the atoms. Most metals' empty p shells aren't projected on, so their neighbours' counts and shares take in part of that weight.", "The empty d shell of Sr is projected on for the shares, and not for the counts.", "The d shell of Sr is wide enough to take in part of the neighbours' states, so its weight in the filled states can be too high.", "These states are calculated without spin–orbit coupling, which would split Pb 6p.", "The remaining notes are on the crystal's structure and ground state.", "The gap in r²SCAN is typically 20 to 30% too narrow, by our tests."], "structure": {"cell": {"a": 5.717, "b": 5.737, "c": 9.888, "beta": 125.14}, "sites": [["Sr", "4e", 0.2563, 0.0298, 0.7503], ["Pb", "2a", 0, 0, 0], ["Ti", "2d", 0.5, 0, 0.5], ["O", "4e", 0.1936, 0.0147, 0.2623], ["O", "4e", 0.2639, 0.7049, 0.0353], ["O", "4e", 0.3337, 0.2277, 0.0372]], "relaxed_in": "r²SCAN", "starting_structure": "a calculated one from the Alexandria database"}, "values": {"filled_shells": {"Pb 6s": {"electrons_per_atom": 0.9, "centre_eV": -6.94, "lower_mark_eV": -7.1, "upper_mark_eV": -6.1}, "Pb 6p": {"electrons_per_atom": 0.9, "centre_eV": -3.41, "lower_mark_eV": -4.0, "upper_mark_eV": -1.5}, "Ti 3d": {"electrons_per_atom": 2.0, "centre_eV": -2.68, "lower_mark_eV": -4.0, "upper_mark_eV": -1.5}, "O 2p": {"electrons_per_atom": 5.1, "centre_eV": -1.59, "lower_mark_eV": -3.7, "upper_mark_eV": -0.3}}, "shares_within_0.3_eV_of_the_valence_band_top_percent": {"O 2p": 95, "Sr 4d": 2, "Ti 3d": 1, "the rest": 2}, "shares_within_0.3_eV_of_the_conduction_band_bottom_percent": {"Ti 3d": 34, "Pb 6s": 30, "O 2p": 25, "the rest": 11}, "shares_of_the_highest_filled_state_percent": {"O 2p": 96, "Sr 4d": 2, "the rest": 2}, "shares_of_the_lowest_empty_state_percent": {"Ti 3d": 36, "Pb 6s": 31, "O 2p": 21, "the rest": 11}}, "ground_state": {"method": "r²SCAN", "program": "our DFT code", "energy_above_hull_meV_per_atom": 33, "magnetic_order": "none"}, "run_times": {"this_property": ["Our DFT code, r²SCAN single point with density of states, 2 runs (20 atoms, 75 k-points, 700-point k-mesh for the density of states): 37 to 66 s each on 16 vCPUs.", "Of these, the runs added for the analysis of the shells (methods run: r²SCAN) used 18 vCPU-minutes.", "Of these, the runs added for the analysis of the band edges (methods run: r²SCAN) used 9.9 vCPU-minutes.", "A calculation may also rest on runs that weren't added for it."]}}